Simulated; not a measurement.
{"formula": "HoN", "space_group": "Fm-3m", "property": "formation and cohesive energy", "units": {"formation energy": "eV per atom"}, "notes": ["The measured volume is a single paper's, mostly at room temperature, and other papers' can differ from it by 1 or 2%.", "These energies are for 0 K, without zero-point motion, and without spin–orbit coupling unless their method names it.", "The starting structure is a measured one from the Crystallography Open Database, with 2 atoms in the primitive cell.", "Our PAW files hold the 4f electrons of Ho in the core, as those of a trivalent ion, so its 4f moments and levels are left out unless a method treats that shell by name.", "A method without structure_from relaxed the crystal itself. Its time sums all of its runs on this crystal, with any search of magnetic orders. A method with structure_from starts from that ground state, whose runs its time leaves out, and so does one with relaxed_again_from, which then relaxes the crystal by its own method. Runs on elements and free atoms, which many crystals share, are mostly left out too. Machines differ, so like runs' times can differ severalfold. K-points are counted before symmetry."], "calculated": {"the local density approximation": [{"method": "LDA", "program": "our DFT code", "notes": ["Its PAW files were made for PBE, and in tests two programs' LDA formation energies typically differed by 0.01 eV per atom, and by 0.02 in oxides."], "values": {"formation energy": -2.091}, "volume_above_measured_percent": -5.6, "vCPU_hours": 0.017, "longest_run": "Our DFT code, LDA relaxation (2 atoms, 20×20×20 k-mesh, 4 steps): 4 s on 4 vCPUs (AMD EPYC)"}], "GGAs": [{"method": "AM05", "program": "VASP 6.6.1", "notes": ["H₂ and N₂ may have been run in smaller boxes in this functional, which moves their energies by about 4 and 3 meV per atom."], "values": {"formation energy": -1.773}, "volume_above_measured_percent": -3.1}, {"method": "BLYP", "program": "our DFT code", "values": {"formation energy": -1.725}, "volume_above_measured_percent": 3.6, "vCPU_hours": 0.01, "longest_run": "Our DFT code, BLYP relaxation (2 atoms, 9×9×9 k-mesh, 7 steps): 2 s on 4 vCPUs (AMD EPYC)"}, {"method": "PBE", "program": "VASP 6.6.1", "values": {"formation energy": -1.723}, "volume_above_measured_percent": 0.4}, {"method": "PBE", "program": "our DFT code", "values": {"formation energy": -1.719}, "volume_above_measured_percent": 0.3, "vCPU_hours": 0.014, "longest_run": "Our DFT code, PBE relaxation (2 atoms, 19×19×19 k-mesh, 4 steps): 4 s on 4 vCPUs (AMD EPYC)"}, {"method": "PBEsol", "program": "our DFT code", "values": {"formation energy": -1.884}, "volume_above_measured_percent": -3.1, "vCPU_hours": 0.014, "longest_run": "Our DFT code, PBEsol relaxation (2 atoms, 20×20×20 k-mesh, 4 steps): 3 s on 4 vCPUs (AMD EPYC)"}, {"method": "PBEsol", "program": "VASP 6.6.1", "values": {"formation energy": -1.894}, "volume_above_measured_percent": -3.0}, {"method": "revPBE", "program": "our DFT code", "values": {"formation energy": -1.573}, "volume_above_measured_percent": 2.0, "vCPU_hours": 0.01, "longest_run": "Our DFT code, revPBE relaxation (2 atoms, 9×9×9 k-mesh, 6 steps): 2 s on 4 vCPUs (AMD EPYC)"}, {"method": "RPBE", "program": "our DFT code", "values": {"formation energy": -1.548}, "volume_above_measured_percent": 2.7, "vCPU_hours": 0.01, "longest_run": "Our DFT code, RPBE relaxation (2 atoms, 9×9×9 k-mesh, 6 steps): 2 s on 4 vCPUs (AMD EPYC)"}], "GGAs with dispersion forces": [{"method": "BEEF-vdW", "program": "VASP 6.6.1", "values": {"formation energy": -1.7}, "volume_above_measured_percent": 1.1}, {"method": "optB86b-vdW", "program": "VASP 6.6.1", "values": {"formation energy": -1.964}, "volume_above_measured_percent": -1.4}, {"method": "optB88-vdW", "program": "VASP 6.6.1", "values": {"formation energy": -1.989}, "volume_above_measured_percent": -0.2}, {"method": "PBE+D3", "program": "our DFT code", "values": {"formation energy": -1.867}, "volume_above_measured_percent": -1.9, "vCPU_hours": 0.016, "longest_run": "Our DFT code, PBE+D3 relaxation (2 atoms, 15×15×15 k-mesh, 4 steps): 2 s on 4 vCPUs (AMD EPYC)"}, {"method": "rev-vdW-DF2", "program": "VASP 6.6.1", "values": {"formation energy": -1.938}, "volume_above_measured_percent": -1.3}, {"method": "revPBE+D3", "program": "our DFT code", "values": {"formation energy": -1.855}, "volume_above_measured_percent": -2.2, "vCPU_hours": 0.014, "longest_run": "Our DFT code, revPBE+D3 relaxation (2 atoms, 19×19×19 k-mesh, 4 steps): 4 s on 4 vCPUs (AMD EPYC)"}, {"method": "rVV10", "program": "VASP 6.6.1", "values": {"formation energy": -1.83}, "volume_above_measured_percent": 2.5}, {"method": "vdW-DF-cx", "program": "VASP 6.6.1", "values": {"formation energy": -1.962}, "volume_above_measured_percent": -2.3}, {"method": "vdW-DF2", "program": "VASP 6.6.1", "values": {"formation energy": -1.821}, "volume_above_measured_percent": 6.2}, {"method": "vdW-DF3-opt2", "program": "VASP 6.6.1", "values": {"formation energy": -1.973}, "volume_above_measured_percent": -1.7}], "meta-GGAs": [{"method": "LAK", "program": "VASP 6.6.1", "values": {"formation energy": -1.858}, "volume_above_measured_percent": 1.5}, {"method": "MS2", "program": "VASP 6.6.1", "values": {"formation energy": -1.803}, "volume_above_measured_percent": -2.6}, {"method": "OFR2", "program": "VASP 6.6.1", "notes": ["In our tests this functional took one or more elements, which it isn't run on, to energies that seem too low by over 0.1 eV per atom. A compound could do the same."], "values": {"formation energy": -1.965}, "volume_above_measured_percent": -2.3}, {"method": "revTPSS", "program": "VASP 6.6.1", "notes": ["In our tests this functional took one or more elements, which it isn't run on, to energies that seem too low by over 0.1 eV per atom. A compound could do the same."], "values": {"formation energy": -1.829}, "volume_above_measured_percent": -1.1}, {"method": "r²SCAN", "program": "our DFT code", "values": {}, "volume_above_measured_percent": -1.2, "vCPU_hours": 0.011, "longest_run": "Our DFT code, r²SCAN relaxation (2 atoms, 9×9×9 k-mesh, 5 steps): 3 s on 4 vCPUs (Intel Xeon)"}, {"method": "r²SCAN", "program": "VASP 6.6.1", "values": {}, "volume_above_measured_percent": -0.8}, {"method": "r²SCAN+D3", "program": "our DFT code", "values": {"formation energy": -2.107}, "volume_above_measured_percent": -2.2, "vCPU_hours": 0.0089, "longest_run": "Our DFT code, r²SCAN+D3 relaxation (2 atoms, 9×9×9 k-mesh, 4 steps): 2 s on 4 vCPUs (AMD EPYC)"}, {"method": "r²SCAN+D4", "program": "our DFT code", "values": {"formation energy": -2.106}, "volume_above_measured_percent": -1.9, "vCPU_hours": 0.0078, "longest_run": "Our DFT code, r²SCAN+D4 relaxation (2 atoms, 9×9×9 k-mesh, 4 steps): 2 s on 4 vCPUs (AMD EPYC)"}, {"method": "r²SCAN+rVV10", "program": "our DFT code", "values": {}, "volume_above_measured_percent": -2.0, "vCPU_hours": 0.012, "longest_run": "Our DFT code, r²SCAN+rVV10 relaxation (2 atoms, 9×9×9 k-mesh, 4 steps): 3 s on 4 vCPUs (AMD EPYC)"}, {"method": "SCAN", "program": "VASP 6.6.1", "values": {"formation energy": -2.006}, "volume_above_measured_percent": -2.0}], "hybrid functionals": [{"method": "B3LYP", "program": "our DFT code", "values": {"formation energy": -1.887}, "volume_above_measured_percent": 1.5, "vCPU_hours": 0.14, "longest_run": "Our DFT code, B3LYP relaxation (2 atoms, 7×7×7 k-mesh, 4 steps): 24 s on 16 vCPUs (AMD EPYC)"}, {"method": "HSE06", "program": "our DFT code", "values": {"formation energy": -1.845}, "volume_above_measured_percent": -1.3, "vCPU_hours": 0.096, "longest_run": "Our DFT code, HSE06 relaxation (2 atoms, 7×7×7 k-mesh, 4 steps): 14 s on 16 vCPUs (AMD EPYC)"}, {"method": "HSE06+D3", "program": "our DFT code", "values": {"formation energy": -2.036}, "volume_above_measured_percent": -4.3, "vCPU_hours": 0.21, "longest_run": "Our DFT code, HSE06+D3 relaxation (2 atoms, 7×7×7 k-mesh, 5 steps): 38 s on 16 vCPUs (Intel Xeon)"}, {"method": "HSEsol", "program": "our DFT code", "values": {"formation energy": -1.98}, "volume_above_measured_percent": -3.5, "vCPU_hours": 0.12, "longest_run": "Our DFT code, HSEsol relaxation (2 atoms, 7×7×7 k-mesh, 5 steps): 21 s on 16 vCPUs (AMD EPYC)"}, {"method": "PBE0", "program": "our DFT code", "values": {}, "volume_above_measured_percent": -1.2, "vCPU_hours": 0.15, "longest_run": "Our DFT code, PBE0 relaxation (2 atoms, 7×7×7 k-mesh, 2 steps): 19 s on 16 vCPUs (Intel Xeon)"}, {"method": "r²SCAN0", "program": "our DFT code", "values": {"formation energy": -2.05}, "volume_above_measured_percent": -1.9, "vCPU_hours": 0.12, "longest_run": "Our DFT code, r²SCAN0 relaxation (2 atoms, 7×7×7 k-mesh, 4 steps): 20 s on 16 vCPUs (Intel Xeon)"}, {"method": "r²SCANh", "program": "our DFT code", "values": {"formation energy": -2.041}, "volume_above_measured_percent": -1.5, "vCPU_hours": 0.14, "longest_run": "Our DFT code, r²SCANh relaxation (2 atoms, 7×7×7 k-mesh, 4 steps): 21 s on 16 vCPUs (Intel Xeon)"}]}, "without_a_value": [{"methods": ["HSE06 in VASP"], "why": "Our set-up doesn't run it."}, {"methods": ["r²SCAN in ABINIT"], "why": "Our set-up doesn't run it."}, {"methods": ["r²SCAN-L in VASP"], "why": "Our set-up doesn't run it."}]}